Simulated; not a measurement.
{"title": "Co-reactant's ligand exchange, on hydroxylated wurtzite ZnO(0001), with 5.6 bridging OH per nm²: first GaMe₃ binds at O–H and loses Me as CH₄; and in this step H₂O replaces the grafted group's Me with OH, releasing CH₄", "sort": "co-reactant's ligand exchange", "process": "Steps of this sort occur in a co-reactant's half-cycle of atomic layer deposition. These molecules and this surface are one of many combinations that were calculated for comparison, and need not be a working process.", "equation": "O–GaMe₂* + H₂O → O–GaMe(OH)* + CH₄", "notation": "A star marks what is bound to the surface. The atoms before a grafted atom count the surface's hydrogens that its ligands have taken, and it may be bonded to more. Me is methyl.", "surface": "hydroxylated wurtzite ZnO(0001), with 5.6 bridging OH per nm², carrying the product of O–H* + GaMe₃ → O–GaMe₂* + CH₄. Its Ga atom is bonded to one O and one OH of the face's own", "molecules": ["GaMe₃, trimethylgallium (TMGa)", "H₂O, water", "CH₄, methane"], "series": [{"series": "on several surfaces: first GaMe₃ binds at X–H and loses Me as CH₄; and in this step H₂O replaces the grafted group's Me with OH, releasing CH₄", "what_changes": "the surface", "here": "hydroxylated wurtzite ZnO(0001), with 5.6 bridging OH per nm²"}, {"series": "on hydroxylated wurtzite ZnO(0001), with 5.6 bridging OH per nm²: first MMe₃ binds at O–H and loses Me as CH₄; and in this step H₂O replaces the grafted group's Me with OH, releasing CH₄", "what_changes": "the central atom M", "here": "Ga"}, {"series": "on hydroxylated wurtzite ZnO(0001), with 5.6 bridging OH per nm²: first GaL₃ binds at O–H and loses L as HL; and in this step H₂O replaces the grafted group's L with OH, releasing HL", "what_changes": "the ligand L", "here": "Me"}], "method": {"slab": "The slab was cut from the bulk crystal, with 4 bilayers, of which the lowest 2 are held. It has one OH for every two top Zn, at places that were sought with the learned potential PET-MAD and ranked in r²SCAN+rVV10. Its back has H on half of the O, which fills its bands. The cell has r²SCAN+rVV10's own lattice constants. The slab is undoped, so the field of the crystal's spontaneous polarisation isn't screened by carriers. For this record DFT relaxed all but the 54 held atoms of the slab's 122 (GaZn₄₈C₂H₁₇O₅₄), in a periodic cell of 11.17 by 11.17 Å at 120° (1.08 nm²) that is 27.5 Å high.", "dft": "Plane-wave PAW DFT in our DFT code, with a cutoff of 540 eV (around which the plane waves fade out), the Γ point alone, Gaussian smearing of 0.01 eV and a dipole correction. Each gas is one molecule in a box, at the same cutoff. Structures were converged on r²SCAN+rVV10's own forces, to 0.03 eV/Å unless a doubt says otherwise, by our optimiser, in which a learned potential only chooses the next point. Each energy is then a single point with a search for lower electronic states, magnetic ones included. The values in HSE06-D3(BJ), rev-vdW-DF2, RPBE and ωB97M-V are such single points on r²SCAN+rVV10's structures, and not those methods' own minima or saddles. RPBE has no dispersion term, so can put a state that dispersion binds, as it does a large adsorbed molecule, far too high.", "search": "Paths were searched with the potential PET-MAD (PET-MAD-S 1.6, learned from r²SCAN without spin), with D3(BJ) added. From 5 choices of reacting atoms it relaxed 210 poses with the bonds half made, tried to climb from 32 of them to saddles, and drove the bonds from 20 other starts, and found 29 paths, repeats included. The choices were of these sorts: at the grafted Ga, with the molecule's hydrogen going straight to the Me; at the grafted Ga, with the molecule's proton passed on by an OH bonded to three Zn; at the grafted Ga, with the molecule's proton passed on by an OH bonded to one Ga and one Zn. A second learned potential made 159 further searches for saddles and relaxed 200 poses of the adsorbed gas. The path that is given began as the second potential's proposal. 8 of the lowest paths were then tried in DFT. The record gives one that runs downhill from the gas if there is one, and otherwise the lowest, preferring those without side reactions. Each saddle has a negative curvature in DFT, and was followed down on both sides. A lower path, or another reaction altogether, may exist. Any barrier between the gas and the path's start wasn't searched for in DFT.", "zero_point_terms": "They are harmonic, from the vibrations of 16 atoms at and around the reacting bonds, with all the others held. Each is for r²SCAN+rVV10's own states, and needn't suit a method whose value is between others.", "warnings": "The optimiser's points go through the program's interface for dynamics, which can warn of a trajectory's energy whenever the search jumps to an unrelated structure. A real change of electronic state at a given structure shows against its single point, and is then listed as a doubt."}, "known_errors": ["This sort of step missed our check against measurements. Against 4 measured apparent activation energies, of silanes with silica's OH and of water with Al–CH₃, with zero-point terms added, r²SCAN+rVV10 was off by 0.27 eV on average (31% of their mean size), and too low in 2. On the same structures the error was 0.26 eV (30%) in HSE06-D3(BJ), 0.28 eV (33%) in rev-vdW-DF2, 0.48 eV (56%) in RPBE. Of 5 differences over 0.3 eV between those cases, r²SCAN+rVV10 had the right sign in 3, and was off by 0.45 eV (55%) on average. One reference was measured in supercritical CO₂, and one is our slope through two measured rates. No barrier of a metal precursor, or on a nitride, was checked. As a rough test of energies, one molecule's ligand exchanges in r²SCAN+rVV10 released this share of a whole cycle's measured heat, which includes the film's condensation: 72% for Al₂O₃.", "In 97 random steps of this kind, searched with one potential, a second search with twice the tries found a path more than 0.1 eV lower, or one with no barrier, in 16, where barriers averaged 0.9 eV. Three slower ones hadn't ended, and neither search can find a mechanism that wasn't among its routes.", "On our structures, mostly of non-metals, VASP's single points repeated 133 of r²SCAN+rVV10's barriers to 0.008 eV on average (1% of their mean size), and 159 reaction energies to 0.012 eV (1%). A finer k-mesh moved such values by under 0.01 eV on average (under 1%), and by 0.17 eV at most.", "Energies are electronic ones, extrapolated to no smearing, with no zero-point, thermal or entropy terms and no spin–orbit coupling. They hold for this slab and coverage, and the slab's size wasn't varied for this case."], "doubts": ["Some of these results are doubtful; see the notes after them."], "reacting_bonds": {"site_and_mechanism": "at the grafted Ga, with the molecule's proton passed on by an OH bonded to one Ga and one Zn", "bonds_to_form": ["Ga114–O123", "H124–O106", "H111–C119"], "bonds_to_break": ["O123–H124", "O106–H111", "Ga114–C119"]}, "outcome": "Three saddles were found on the path.", "values": [{"quantity": "barrier", "definition": "The energy of saddle 1 less that of the adsorbed complex. It's the path's largest rise from a minimum to a later saddle. The path itself starts 0.24 eV above the latter, and no barrier between those two was calculated. In ωB97M-V, another of the path's saddles or minima gives a larger value, which is the one given.", "eV": {"r²SCAN+rVV10": 1.19, "HSE06-D3(BJ)": 1.31, "rev-vdW-DF2": 1.18, "RPBE": 1.19, "ωB97M-V": 1.28}, "agreement": "The slab's 4 methods with dispersion span 0.13 eV, or 11% of r²SCAN+rVV10's value.", "zero_point_term_to_add_eV": {"r²SCAN+rVV10": -0.08}}, {"quantity": "saddle's energy from the gas", "definition": "The energy of saddle 1 less that of the reactants apart. It's negative where the saddle lies below the gas's level. In ωB97M-V, another of the path's saddles or minima gives a larger value, which is the one given.", "eV": {"r²SCAN+rVV10": -0.06, "HSE06-D3(BJ)": 0.09, "rev-vdW-DF2": 0.04, "RPBE": 0.52, "ωB97M-V": 0.14}, "agreement": "The slab's 4 methods with dispersion disagree on the sign, and span 0.20 eV. RPBE, without dispersion, has the opposite sign to r²SCAN+rVV10.", "zero_point_term_to_add_eV": {"r²SCAN+rVV10": 0.05}}, {"quantity": "reverse barrier", "definition": "The energy of saddle 1 less that of the path's end. It's the largest such rise on the way back from the path's end. In ωB97M-V, another of the path's saddles or minima gives a larger value, which is the one given.", "eV": {"r²SCAN+rVV10": 1.55, "HSE06-D3(BJ)": 1.56, "rev-vdW-DF2": 1.49, "RPBE": 1.49, "ωB97M-V": 1.65}, "agreement": "The slab's 4 methods with dispersion span 0.16 eV, or 10% of r²SCAN+rVV10's value.", "zero_point_term_to_add_eV": {"r²SCAN+rVV10": -0.1}}, {"quantity": "adsorption energy", "definition": "The energy of the adsorbed complex less that of the reactants apart. It's negative where the gas binds. The value includes a change of the surface's own, in which Zn95–O107 parted. Only places near the reacting sites were searched.", "eV": {"r²SCAN+rVV10": -1.26, "HSE06-D3(BJ)": -1.22, "rev-vdW-DF2": -1.13, "RPBE": -0.67, "ωB97M-V": -1.14}, "agreement": "The slab's 4 methods with dispersion agree on the sign, and span 0.13 eV, or 10% of r²SCAN+rVV10's value. RPBE, without dispersion, has the same sign as r²SCAN+rVV10.", "zero_point_term_to_add_eV": {"r²SCAN+rVV10": 0.13}}, {"quantity": "reaction energy", "definition": "The energy of the products apart less that of the reactants apart. It's negative where the step releases energy. The surface after was relaxed from this path's end, and may not be in its lowest form.", "eV": {"r²SCAN+rVV10": -1.32, "HSE06-D3(BJ)": -1.21, "rev-vdW-DF2": -1.26, "RPBE": -1.23, "ωB97M-V": -1.22}, "agreement": "The slab's 4 methods with dispersion agree on the sign, and span 0.11 eV, or 8% of r²SCAN+rVV10's value. RPBE, without dispersion, has the same sign as r²SCAN+rVV10.", "zero_point_term_to_add_eV": {"r²SCAN+rVV10": 0.1}}, {"quantity": "reaction energy to the lowest product found", "definition": "The same equation's energy, to the lowest product of a separate search over sites and conformers, which a learned potential proposed and DFT relaxed. No path to that product was calculated. This case's series take this value. Its route or site, before it relaxed: at the grafted Ga, with the molecule's hydrogen going straight to the Me. In it Ga114 is bonded to O103, O123, O106 and C119; O123 is bonded to H125, Ga114 and Zn97.", "eV": {"r²SCAN+rVV10": -1.46, "HSE06-D3(BJ)": -1.32, "rev-vdW-DF2": -1.32, "RPBE": -1.28, "ωB97M-V": -1.4}, "agreement": "The slab's 4 methods with dispersion agree on the sign, and span 0.14 eV, or 10% of r²SCAN+rVV10's value. RPBE, without dispersion, has the same sign as r²SCAN+rVV10."}, {"quantity": "reaction energy before anything leaves", "definition": "The energy of the path's end less that of the reactants apart.", "eV": {"r²SCAN+rVV10": -1.61, "HSE06-D3(BJ)": -1.47, "rev-vdW-DF2": -1.45, "RPBE": -0.97, "ωB97M-V": -1.51}, "agreement": "The slab's 4 methods with dispersion agree on the sign, and span 0.16 eV, or 10% of r²SCAN+rVV10's value. RPBE, without dispersion, has the same sign as r²SCAN+rVV10.", "zero_point_term_to_add_eV": {"r²SCAN+rVV10": 0.15}}, {"quantity": "desorption energy of what leaves", "definition": "The energy of the products apart less that of the path's end. It includes the surface's relaxation afterwards, and no barrier to it was searched for.", "eV": {"r²SCAN+rVV10": 0.29, "HSE06-D3(BJ)": 0.26, "rev-vdW-DF2": 0.18, "RPBE": -0.27, "ωB97M-V": 0.29}, "agreement": "The slab's 4 methods with dispersion agree on the sign, and span 0.11 eV, or 38% of r²SCAN+rVV10's value. RPBE, without dispersion, has the opposite sign to r²SCAN+rVV10.", "zero_point_term_to_add_eV": {"r²SCAN+rVV10": -0.05}}], "rate_constants": {"about": "log₁₀ of rates in s⁻¹ over one saddle at one site, by harmonic transition-state theory. Each takes its method's energies, and r²SCAN+rVV10's quantum vibrations of the atoms that the zero-point terms cover, with those under 50 cm⁻¹ raised to that. The spread is that of the methods with dispersion. It isn't the whole error, since tunnelling, other paths, anharmonic motion and the other atoms' entropy are left out. None is given where a barrier is too low for the theory, or from a molecule that the method binds by under 3kT. They haven't been checked against measurements, and aren't rates of growth or etching.", "tables": [{"of": "From the gas over saddle 1. It's for a free site and an ideal gas at 1 Torr, and holds while adsorbed molecules mostly desorb again. None is given where they would mostly fill the site. In ωB97M-V another saddle or minimum gives a larger rise, so there the step is probably slower.", "rates": [{"celsius": 200, "log10_per_second": {"r²SCAN+rVV10": null, "HSE06-D3(BJ)": null, "rev-vdW-DF2": 0.7, "RPBE": -4.3, "ωB97M-V": 0.5}}, {"celsius": 300, "log10_per_second": {"r²SCAN+rVV10": 1.8, "HSE06-D3(BJ)": 0.5, "rev-vdW-DF2": 0.8, "RPBE": -3.3, "ωB97M-V": 0.6}, "spread_in_decades": 1.3}, {"celsius": 400, "log10_per_second": {"r²SCAN+rVV10": 1.8, "HSE06-D3(BJ)": 0.6, "rev-vdW-DF2": 0.9, "RPBE": -2.6, "ωB97M-V": 0.7}, "spread_in_decades": 1.2}]}, {"of": "From the adsorbed complex over saddle 1. The molecule can desorb instead, so this doesn't rank gases by how readily they react. In ωB97M-V another saddle or minimum gives a larger rise, so there the step is probably slower.", "rates": [{"celsius": 100, "log10_per_second": {"r²SCAN+rVV10": -2.4, "HSE06-D3(BJ)": -4.0, "rev-vdW-DF2": -2.2, "RPBE": -2.4, "ωB97M-V": -2.7}, "spread_in_decades": 1.8}, {"celsius": 200, "log10_per_second": {"r²SCAN+rVV10": 0.8, "HSE06-D3(BJ)": -0.4, "rev-vdW-DF2": 1.0, "RPBE": 0.9, "ωB97M-V": 0.6}, "spread_in_decades": 1.4}, {"celsius": 300, "log10_per_second": {"r²SCAN+rVV10": 3.0, "HSE06-D3(BJ)": 1.9, "rev-vdW-DF2": 3.1, "RPBE": 3.0, "ωB97M-V": 2.8}, "spread_in_decades": 1.2}, {"celsius": 400, "log10_per_second": {"r²SCAN+rVV10": 4.5, "HSE06-D3(BJ)": 3.6, "rev-vdW-DF2": 4.6, "RPBE": 4.5, "ωB97M-V": 4.3}, "spread_in_decades": 1.0}]}, {"of": "Backwards from the path's end over saddle 1. The molecule can desorb instead, so this doesn't rank gases by how readily they react. In ωB97M-V another saddle or minimum gives a larger rise, so there the step is probably slower.", "rates": [{"celsius": 100, "log10_per_second": {"r²SCAN+rVV10": -7.0, "HSE06-D3(BJ)": -7.2, "rev-vdW-DF2": -6.2, "RPBE": null, "ωB97M-V": -7.4}, "spread_in_decades": 1.2}, {"celsius": 200, "log10_per_second": {"r²SCAN+rVV10": -2.8, "HSE06-D3(BJ)": -3.0, "rev-vdW-DF2": -2.3, "RPBE": null, "ωB97M-V": -3.2}, "spread_in_decades": 0.9}, {"celsius": 300, "log10_per_second": {"r²SCAN+rVV10": -0.1, "HSE06-D3(BJ)": -0.3, "rev-vdW-DF2": null, "RPBE": null, "ωB97M-V": -0.4}}, {"celsius": 400, "log10_per_second": {"r²SCAN+rVV10": 1.8, "HSE06-D3(BJ)": 1.7, "rev-vdW-DF2": null, "RPBE": null, "ωB97M-V": 1.5}}]}]}, "notes": ["Where two minima follow each other on the path, the saddle between them wasn't located. They can differ in conformation or in bonding."], "states": {"about": "All of these are r²SCAN+rVV10's, unless a key names another method. An atom's number is its place in the cell, and a bonded neighbour is any atom within about 1.3 times the sum of the covalent radii, which at a saddle can be a mere contact. Energies count from the surface before the step, with any arriving gas far away. An imaginary wavenumber is from DFT's curvature along a direction that the optimiser's model gave, so its size is a lower limit. Stiff vibrations are the harmonic ones above 1300 cm⁻¹, of the atoms around the reacting bonds alone. A slab's gap and edges are those of the whole thin slab at its k-points, surface states and underside included, so they aren't the material's own. Where a molecule has no bound empty level, its LUMO is a state of its box. The dipole is the whole cell's, and is positive where its positive end is on top.", "in_order": [{"state": "the surface before the step", "is": "a minimum", "lengths_Å": {"H111–C119": 3.17, "O106–H111": 0.97, "Ga114–C119": 1.97}, "bonded_neighbours_Å": {"O106": "H111 0.97, Ga114 1.98, Zn102 1.98", "H111": "O106 0.97", "Ga114": "O103 1.89, O106 1.98, C119 1.97, C115 1.98", "C119": "H121 1.09, H120 1.09, H122 1.09, Ga114 1.97"}, "bader_charges_e": {"O106": -1.29, "H111": 0.59, "Ga114": 1.57, "C119": -0.39}, "gap_eV": {"r²SCAN+rVV10": 1.6, "HSE06-D3(BJ)": 2.82}, "band_edges_from_the_vacuum_eV": {"r²SCAN+rVV10": {"highest_filled": -5.37, "lowest_empty": -3.78}, "HSE06-D3(BJ)": {"highest_filled": -6.13, "lowest_empty": -3.31}}, "dipole_e_Å": -0.34}, {"state": "the arriving gas", "is": "a molecule of H₂O", "lengths_Å": {"O123–H124": 0.96}, "stiff_vibrations_per_cm": [1642, 3811, 3913], "bonded_neighbours_Å": {"O123": "H124 0.96, H125 0.96", "H124": "O123 0.96"}, "bader_charges_e": {"O123": -1.13, "H124": 0.57}, "homo_lumo_gap_eV": {"r²SCAN+rVV10": 7.22, "HSE06-D3(BJ)": 7.97}}, {"state": "the adsorbed complex", "is": "a minimum off the path, the lowest that was found with the gas whole, which may lie at another site", "energy_eV": -1.26, "lengths_Å": {"O123–H124": 1.03, "O123–Zn95": 2.01, "H124–O103": 1.54}, "bonded_neighbours_Å": {"Zn95": "O81 1.96, O83 1.98, O88 1.99, O123 2.01", "O103": "Ga114 1.90, Zn92 2.00, Zn97 2.02", "O123": "H125 0.99, H124 1.03, Zn95 2.01", "H124": "O123 1.03"}, "bader_charges_e": {"Zn95": 1.3, "O103": -1.29, "O123": -1.26, "H124": 0.64, "sum over the atoms from the gas": 0.0}, "gap_eV": {"r²SCAN+rVV10": 1.61, "HSE06-D3(BJ)": 2.75}, "dipole_e_Å": -0.56, "other_bonds_since_the_reactants": "Zn95–O123 formed, and Zn95–O103 and Zn95–O107 parted"}, {"state": "the path's start", "is": "a minimum", "energy_eV": -1.02, "lengths_Å": {"Ga114–O123": 4.29, "H124–O106": 1.79, "H111–C119": 3.02, "O123–H124": 0.99, "O106–H111": 0.98, "Ga114–C119": 1.97}, "other_bonds_since_the_reactants": "Zn93–O123 formed, and Zn93–O104 and Zn95–O103 parted"}, {"state": "saddle 1", "is": "a saddle", "energy_eV": -0.06, "lengths_Å": {"Ga114–O123": 3.96, "H124–O106": 1.07, "H111–C119": 3.37, "O123–H124": 1.4, "O106–H111": 0.98, "Ga114–C119": 1.96}, "angles_deg": {"H124–O123–Ga114": 25, "C119–Ga114–O123": 126, "O123–H124–O106": 165, "H111–O106–H124": 101, "O106–H111–C119": 67, "Ga114–C119–H111": 57}, "imaginary_wavenumber_per_cm": 83, "bonded_neighbours_Å": {"O106": "H111 0.98, H124 1.07, Ga114 2.06", "H111": "O106 0.98", "Ga114": "O103 1.86, O106 2.06, C119 1.96, C115 1.98", "C119": "H121 1.09, H120 1.09, H122 1.09, Ga114 1.96", "O123": "H125 0.97, Zn93 2.15, Zn102 2.28", "H124": "O106 1.07"}, "bader_charges_e": {"O106": -1.3, "H111": 0.62, "Ga114": 1.56, "C119": -0.39, "O123": -1.25, "H124": 0.64}, "gap_eV": {"r²SCAN+rVV10": 1.6, "HSE06-D3(BJ)": 2.88}, "dipole_e_Å": -0.31, "other_bonds_since_the_reactants": "Zn93–O123 and Zn102–O123 formed, and Zn102–O106 parted"}, {"state": "intermediate 1", "is": "a minimum", "energy_eV": -0.85, "lengths_Å": {"Ga114–O123": 3.59, "H124–O106": 1.61, "H111–C119": 3.19, "O123–H124": 1.01, "O106–H111": 0.96, "Ga114–C119": 1.97}, "other_bonds_since_the_reactants": "Zn92–O106 and Zn102–O123 formed, and Zn92–O103 and Zn102–O106 parted"}, {"state": "intermediate 2", "is": "a minimum", "energy_eV": -1.06, "lengths_Å": {"Ga114–O123": 3.81, "H124–O106": 1.73, "H111–C119": 3.25, "O123–H124": 0.99, "O106–H111": 0.96, "Ga114–C119": 1.98}, "other_bonds_since_the_reactants": "Zn92–O106 and Zn102–O123 formed, and Zn92–O103 and Zn102–O106 parted"}, {"state": "saddle 2", "is": "a saddle", "energy_eV": -0.09, "lengths_Å": {"Ga114–O123": 3.08, "H124–O106": 1.3, "H111–C119": 2.61, "O123–H124": 1.12, "O106–H111": 0.96, "Ga114–C119": 1.96}, "angles_deg": {"H124–O123–Ga114": 66, "C119–Ga114–O123": 111, "O123–H124–O106": 167, "H111–O106–H124": 116, "O106–H111–C119": 126, "Ga114–C119–H111": 78}, "imaginary_wavenumber_per_cm": 84, "bonded_neighbours_Å": {"O106": "H111 0.96, Zn92 2.03", "H111": "O106 0.96", "Ga114": "O103 1.79, C115 1.96, C119 1.96", "C119": "H122 1.09, H121 1.09, H120 1.09, Ga114 1.96", "O123": "H125 0.96, H124 1.12, Zn102 2.06", "H124": "O123 1.12"}, "bader_charges_e": {"O106": -1.26, "H111": 0.56, "Ga114": 1.48, "C119": -0.4, "O123": -1.24, "H124": 0.64}, "gap_eV": {"r²SCAN+rVV10": 1.6, "HSE06-D3(BJ)": 2.91}, "dipole_e_Å": 0.17, "other_bonds_since_the_reactants": "Zn92–O106 and Zn102–O123 formed, and Zn102–O106 and O106–Ga114 parted"}, {"state": "intermediate 3", "is": "a minimum", "energy_eV": -0.8, "lengths_Å": {"Ga114–O123": 2.07, "H124–O106": 1.0, "H111–C119": 2.69, "O123–H124": 1.64, "O106–H111": 0.96, "Ga114–C119": 1.98}, "other_bonds_since_the_reactants": "Zn91–O105, Zn94–O106 and Zn102–O123 formed, and Zn102–O106 and O106–Ga114 parted"}, {"state": "intermediate 4", "is": "a minimum", "energy_eV": -1.21, "lengths_Å": {"Ga114–O123": 2.02, "H124–O106": 1.05, "H111–C119": 2.95, "O123–H124": 2.92, "O106–H111": 0.97, "Ga114–C119": 1.97}, "other_bonds_since_the_reactants": "Zn94–O106 and Zn102–O123 formed, and Zn94–O105, Zn102–O106 and O106–Ga114 parted"}, {"state": "saddle 3", "is": "a saddle", "energy_eV": -0.12, "lengths_Å": {"Ga114–O123": 1.87, "H124–O106": 0.98, "H111–C119": 1.31, "O123–H124": 2.76, "O106–H111": 1.36, "Ga114–C119": 2.31}, "angles_deg": {"H124–O123–Ga114": 95, "C119–Ga114–O123": 116, "O123–H124–O106": 100, "H111–O106–H124": 112, "O106–H111–C119": 154, "Ga114–C119–H111": 73}, "imaginary_wavenumber_per_cm": 974, "bonded_neighbours_Å": {"O106": "H124 0.98, Zn94 1.92", "H111": "C119 1.31", "Ga114": "O103 1.82, O123 1.87, C115 1.95, C119 2.31", "C119": "H121 1.09, H120 1.10, H122 1.10, H111 1.31, Ga114 2.31", "O123": "H125 0.99, Ga114 1.87, Zn102 1.98", "H124": "O106 0.98"}, "bader_charges_e": {"O106": -1.24, "H111": 0.41, "Ga114": 1.66, "C119": -0.42, "O123": -1.31, "H124": 0.6}, "gap_eV": {"r²SCAN+rVV10": 1.62, "HSE06-D3(BJ)": 2.93}, "dipole_e_Å": -0.29, "other_bonds_since_the_reactants": "Zn94–O106 and Zn102–O123 formed, and Zn94–O105, Zn95–O103, Zn102–O106 and O106–Ga114 parted"}, {"state": "the path's end", "is": "a minimum", "energy_eV": -1.61, "lengths_Å": {"Ga114–O123": 1.9, "H124–O106": 0.98, "H111–C119": 1.09, "O123–H124": 2.63, "O106–H111": 2.56, "Ga114–C119": 3.56}, "bonded_neighbours_Å": {"O106": "H124 0.98, Ga114 1.99, Zn94 2.01", "H111": "C119 1.09", "Ga114": "O103 1.84, O123 1.90, O106 1.99, C115 1.95", "C119": "H121 1.09, H111 1.09, H122 1.09, H120 1.09", "O123": "H125 0.99, Ga114 1.90, Zn102 2.00", "H124": "O106 0.98"}, "bader_charges_e": {"O106": -1.28, "H111": 0.02, "Ga114": 1.71, "C119": -0.04, "O123": -1.28, "H124": 0.6}, "gap_eV": {"r²SCAN+rVV10": 1.57, "HSE06-D3(BJ)": 2.77}, "dipole_e_Å": -0.37, "other_bonds_since_the_reactants": "Zn94–O106 and Zn102–O123 formed, and Zn94–O105, Zn95–O103 and Zn102–O106 parted"}, {"state": "the surface after the step", "is": "a minimum", "lengths_Å": {"Ga114–O123": 1.9, "H124–O106": 0.98, "O123–H124": 2.63}, "stiff_vibrations_per_cm": [1456, 1456, 3032, 3118, 3120, 3378, 3431], "bonded_neighbours_Å": {"O106": "H124 0.98, Ga114 1.98, Zn94 2.00", "Ga114": "O103 1.84, O123 1.90, O106 1.98, C115 1.95", "O123": "H125 0.98, Ga114 1.90, Zn102 2.00", "H124": "O106 0.98"}, "bader_charges_e": {"O106": -1.28, "Ga114": 1.71, "O123": -1.28, "H124": 0.6}, "gap_eV": {"r²SCAN+rVV10": 1.55, "HSE06-D3(BJ)": 2.75}, "band_edges_from_the_vacuum_eV": {"r²SCAN+rVV10": {"highest_filled": -5.4, "lowest_empty": -3.85}, "HSE06-D3(BJ)": {"highest_filled": -6.19, "lowest_empty": -3.44}}, "dipole_e_Å": -0.38, "other_bonds_since_the_reactants": "Zn94–O106 and Zn102–O123 formed, and Zn94–O105, Zn95–O103 and Zn102–O106 parted"}, {"state": "the leaving gas", "is": "a molecule of CH₄", "lengths_Å": {"H111–C119": 1.09}, "bonded_neighbours_Å": {"H111": "C119 1.09", "C119": "H121 1.09, H120 1.09, H111 1.09, H122 1.09"}, "bader_charges_e": {"H111": -0.01, "C119": 0.02}, "homo_lumo_gap_eV": {"r²SCAN+rVV10": 9.74, "HSE06-D3(BJ)": 10.18}}]}, "structures": {"about": "Positions in Å of the reacting groups and the atoms that hold them, with the vacuum along +z. The slab is periodic in its plane, so two bonded atoms may be printed a cell apart. The minima and saddles are r²SCAN+rVV10's.", "the path's start": "Zn92 0.69 8.11 15.49; Zn93 -4.80 4.67 15.59; Zn94 0.72 4.73 15.43; Zn102 -2.05 6.45 15.27; O103 -0.42 9.12 16.78; O106 -1.79 6.43 17.24; H111 -1.25 5.64 17.41; Ga114 -1.15 8.09 18.17; C115 -2.88 8.93 18.64; C119 0.29 7.40 19.32; H120 0.78 8.20 19.88; H121 -0.08 6.66 20.04; H122 1.05 6.91 18.71; O123 -4.26 5.20 17.53; H124 -3.40 5.69 17.53; H125 -4.97 5.90 17.56", "saddle 1": "Zn92 0.70 8.11 15.48; Zn93 -4.77 4.78 15.66; Zn94 0.76 4.72 15.40; Zn102 -2.18 6.35 15.26; O103 -0.33 9.21 16.78; O106 -1.05 6.36 17.58; H111 -0.49 5.56 17.61; Ga114 -0.82 8.28 18.31; C115 -2.73 8.62 18.68; C119 0.70 8.07 19.54; H120 1.01 9.03 19.95; H121 0.47 7.40 20.37; H122 1.55 7.66 18.99; O123 -3.24 5.40 17.04; H124 -2.02 5.92 17.50; H125 -3.86 6.03 17.43", "saddle 2": "Zn92 0.78 8.07 15.61; Zn93 -4.94 4.80 15.55; Zn94 0.77 4.75 15.46; Zn102 -2.04 6.47 15.29; O103 -0.38 9.82 16.74; O106 0.51 6.94 17.28; H111 1.00 7.13 18.08; Ga114 -0.86 9.37 18.40; C115 -2.78 9.50 18.78; C119 0.57 9.11 19.72; H120 0.53 9.89 20.49; H121 0.47 8.15 20.24; H122 1.55 9.15 19.24; O123 -1.88 6.66 17.33; H124 -0.77 6.73 17.43; H125 -2.19 5.89 17.83", "saddle 3": "Zn92 0.73 8.15 15.43; Zn93 -4.95 4.82 15.54; Zn94 0.86 4.81 15.51; Zn102 -1.98 6.37 15.30; O103 -0.44 9.01 16.85; O106 0.77 4.85 17.43; H111 0.83 6.11 17.93; Ga114 -0.76 7.75 18.13; C115 -1.30 8.13 19.96; C119 1.43 7.13 18.49; H120 1.39 8.22 18.44; H121 1.56 6.84 19.53; H122 2.36 6.88 17.95; O123 -1.83 6.49 17.27; H124 -0.07 4.40 17.65; H125 -1.86 5.54 17.54", "the path's end": "Zn92 0.76 8.11 15.42; Zn93 -4.94 4.82 15.53; Zn94 0.82 4.92 15.50; Zn102 -2.04 6.37 15.27; O103 -0.41 8.70 16.91; O106 0.37 5.63 17.32; H111 2.34 7.07 18.11; Ga114 -0.69 7.19 17.93; C115 -0.56 7.32 19.87; C119 2.74 8.07 18.25; H120 1.97 8.80 18.03; H121 3.07 8.19 19.28; H122 3.60 8.22 17.59; O123 -2.31 6.48 17.24; H124 -0.23 4.91 17.59; H125 -2.32 5.52 17.47"}, "notes_on_the_results": {"doubts": ["In the adsorbed complex, from which the barrier counts, the gas is bonded to Zn95 and not to the reacting site. By the saddle that hold has given way to Zn93–O123, and the value includes that change."]}, "run_times": ["search for the lowest product with the learned potential PET-MAD and D3(BJ), 2 runs (125 to 127 atoms): 423 to 424 s each on 16 vCPUs (AMD EPYC, Intel Xeon).", "first guesses at the step's saddles with the learned potential PET-MAD and D3(BJ), 2 runs (125 to 127 atoms): 559 to 648 s each on 16 vCPUs (AMD EPYC).", "relaxations with a learned potential, and not DFT, 3 runs (120 to 125 atoms): 45 to 58 s each on one shared H100.", "checks of the proposed structures with the learned potential PET-MAD and D3(BJ), 3 runs (125 to 127 atoms): 41 to 298 s each on 8 vCPUs (AMD EPYC, Intel Xeon).", "r²SCAN+rVV10 relaxation in our DFT code, with the learned potential PET-MAD choosing the steps, 17 runs (114 to 125 atoms): 33 to 272 s each on 16 vCPUs (AMD EPYC, Intel Xeon).", "r²SCAN+rVV10 single point in our DFT code, with a search for lower electronic states, 26 runs (114 to 125 atoms): 41 to 177 s each on 16 vCPUs (AMD EPYC, Intel Xeon).", "r²SCAN+rVV10 relaxation of a molecule in our DFT code, with the learned potential PET-MAD choosing the steps, 4 runs (3 to 13 atoms): 12 to 44 s each on 8 vCPUs (AMD EPYC, Intel Xeon).", "r²SCAN+rVV10 single point of a molecule in our DFT code, with a search for lower electronic states, 4 runs (3 to 13 atoms): 15 to 42 s each on 8 vCPUs (AMD EPYC, Intel Xeon).", "search for the step's paths with the learned potential PET-MAD and D3(BJ) (125 atoms): 7,115 s on 16 vCPUs (AMD EPYC).", "searches for saddles and their ends with a learned potential, and not DFT, 3 runs (125 atoms): 28 to 805 s each on one shared H100.", "turning groups about their bonds, with no energies: 2 s on 4 vCPUs (AMD EPYC).", "r²SCAN+rVV10 search for saddles and their ends in our DFT code, with the learned potential PET-MAD choosing the steps (125 atoms): 4,994 s on 16 vCPUs (Intel Xeon).", "rev-vdW-DF2 single point in our DFT code, with a search for lower electronic states, 2 runs (120 to 122 atoms): 44 to 118 s each on 16 vCPUs (AMD EPYC, Intel Xeon).", "RPBE single point in our DFT code, with a search for lower electronic states, 2 runs (120 to 122 atoms): 47 to 104 s each on 16 vCPUs (Intel Xeon, Intel Xeon 6975P-C).", "HSE06-D3(BJ) single point in our DFT code, with a search for lower electronic states, 2 runs (120 to 122 atoms): 14 to 27 s each on one H100.", "ωB97M-V single point in our DFT code, with a search for lower electronic states, 2 runs (120 to 122 atoms): 26 to 38 s each on one H100.", "rev-vdW-DF2 single point of a molecule in our DFT code, with a search for lower electronic states, 2 runs (3 to 5 atoms): 11 to 13 s each on 8 vCPUs (AMD EPYC).", "RPBE single point of a molecule in our DFT code, with a search for lower electronic states, 2 runs (3 to 5 atoms): 6 to 7 s each on 8 vCPUs (AMD EPYC).", "HSE06-D3(BJ) single point of a molecule in our DFT code, with a search for lower electronic states, 2 runs (3 to 5 atoms): 12 to 13 s each on 8 vCPUs (AMD EPYC).", "ωB97M-V single point of a molecule in our DFT code, with a search for lower electronic states, 2 runs (3 to 5 atoms): 31 to 34 s each on 8 vCPUs (AMD EPYC).", "rev-vdW-DF2 single points on 6 structures in our DFT code, with a search for lower electronic states (125 atoms): 325 s on 16 vCPUs (AMD EPYC).", "RPBE single points on 6 structures in our DFT code, with a search for lower electronic states (125 atoms): 290 s on 16 vCPUs (Intel Xeon 6975P-C).", "HSE06-D3(BJ) single points on 6 structures in our DFT code, with a search for lower electronic states (125 atoms): 83 s on one H100.", "ωB97M-V single points on 6 structures in our DFT code, with a search for lower electronic states (125 atoms): 139 s on one H100.", "r²SCAN+rVV10 force constants by finite differences in our DFT code, 7 runs (120 to 125 atoms): 677 to 3,050 s each on 16 vCPUs (AMD EPYC, Intel Xeon).", "r²SCAN+rVV10 force constants by finite differences in our DFT code, 2 runs (3 to 5 atoms): 35 to 55 s each on 8 vCPUs (AMD EPYC)."]}